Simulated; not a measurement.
{"formula": "C7H12O10PbS", "space_group": "P-1", "property": "Bader charges", "method": {"name": "r²SCAN+rVV10, with Bader's analysis of the density", "program": "our DFT code", "known_error": "In our tests on over 100 crystals, our DFT code's and VASP's mean charges of an element differed by 0.01 e in the median, and by about 0.3 e at most, in perchlorates, where our DFT code's match a calculation with all the electrons."}, "notes": ["Sites are numbered by element in the order of the structure's list, and are given only where an element's atoms differ by 0.05 e or more.", "A Bader charge is not an oxidation state: in a salt it's usually smaller, and in an alloy it also counts how the atoms share the space.", "Our own script averages the atoms' charges, and gives any maximum of the density on a bond between two like atoms of a non-metal or metalloid to those atoms.", "The values leave out spin–orbit coupling.", "The remaining notes are on the crystal's structure and ground state.", "The gap in r²SCAN+rVV10 is typically 20 to 30% too narrow, by our tests."], "structure": {"cell": {"a": 7.397, "b": 8.999, "c": 9.753, "alpha": 69.82, "beta": 76.94, "gamma": 78.94}, "sites": [["Pb", "2i", 0.2366, 0.1358, 0.4494], ["H", "2i", 0.0557, 0.5968, 0.7227], ["H", "2i", 0.0268, 0.2761, 0.9852], ["H", "2i", 0.0969, 0.8108, 0.7634], ["H", "2i", 0.0439, 0.5034, 0.3369], ["H", "2i", 0.2068, 0.4844, 0.1268], ["H", "2i", 0.2296, 0.202, 0.7744], ["H", "2i", 0.2651, 0.5916, 0.8767], ["H", "2i", 0.347, 0.6654, 0.7035], ["H", "2i", 0.3879, 0.4062, 0.0567], ["H", "2i", 0.399, 0.4503, 0.4027], ["H", "2i", 0.4145, 0.7495, 0.0713], ["H", "2i", 0.4924, 0.3147, 0.5257], ["C", "2i", 0.1013, 0.0529, 0.1471], ["C", "2i", 0.1108, 0.1604, 0.0032], ["C", "2i", 0.2144, 0.9048, 0.1701], ["C", "2i", 0.2245, 0.1185, 0.8856], ["C", "2i", 0.3296, 0.8643, 0.0515], ["C", "2i", 0.3339, 0.9698, 0.9079], ["C", "2i", 0.4586, 0.9274, 0.7816], ["O", "2i", 0.0093, 0.9135, 0.7354], ["O", "2i", 0.0318, 0.6854, 0.3731], ["O", "2i", 0.0663, 0.4171, 0.2932], ["O", "2i", 0.1839, 0.8441, 0.4579], ["O", "2i", 0.2311, 0.6515, 0.7762], ["O", "2i", 0.3072, 0.5074, 0.0397], ["O", "2i", 0.3732, 0.6515, 0.344], ["O", "2i", 0.4212, 0.1954, 0.1939], ["O", "2i", 0.4418, 0.3349, 0.4358], ["O", "2i", 0.4486, 0.0174, 0.6496], ["S", "2i", 0.1997, 0.7624, 0.3485]], "relaxed_in": "r²SCAN+rVV10", "starting_structure": "a measured one from the Crystallography Open Database"}, "values": {"mean_charges_e": {"Pb": 1.56, "H": 0.5, "C": 0.3, "O": -1.31, "S": 3.37}, "charges_of_unlike_sites_e": {"H1": 0.64, "H2": 0.06, "H3": 0.66, "H4": 0.64, "H5": 0.63, "H6": 0.09, "H7": 0.66, "H8": 0.64, "H9": 0.62, "H10": 0.65, "H11": 0.12, "H12": 0.63, "C1": 0.61, "C2": 0.01, "C3": -0.18, "C4": -0.01, "C5": 0.01, "C6": 0.0, "C7": 1.66, "O1": -1.25, "O2": -1.41, "O3": -1.26, "O4": -1.41, "O5": -1.28, "O6": -1.26, "O7": -1.41, "O8": -1.26, "O9": -1.25, "O10": -1.28}, "mean_basin_volumes_Å3": {"Pb": 21.0, "H": 2.9, "C": 9.0, "O": 16.5, "S": 5.1}}, "ground_state": {"method": "r²SCAN+rVV10", "program": "our DFT code", "energy_above_hull_meV_per_atom": 105, "magnetic_order": "none"}, "notes_on_the_results": {"notes": ["The basins leave out 2% of the cell, where the density is under 0.001 electrons per bohr³."]}, "run_times": {"this_property": ["Our DFT code, r²SCAN+rVV10 single point with Bader charges (62 atoms, 75 k-points): 53 s on 16 vCPUs (AMD EPYC)."]}}